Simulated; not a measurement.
{"step": "Al(CH3)3* → Al(CH3)2* + CH3*", "covered_by": "acac*, 3 in the cell, or 1.8 a nm²", "abbreviations": {"acac": "acetylacetonate, C5H7O2"}, "face": "Mo(321)", "about": "Part of a network of reactions for the thermal atomic layer deposition of Mo on itself. The slab was cut from the crystal at rev-vdW-DF2's lattice (a = 3.149 Å), and is 8.2 Å thick, with its lowest 45% of atoms held. It has narrow (110) terraces, between close-packed steps. In rev-vdW-DF2's tests of this slab with Cl, CO and an adatom, a finer k-mesh than the energies' moved an energy of adsorption by up to 0.02 eV (0.9%), a wider cell (where the site was the same) by 0.010 eV (0.5%), and more held layers by 0.007 eV (0.4%), where the percentages are of those energies' mean size.", "method": "Plane-wave PAW DFT in our DFT code. rev-vdW-DF2 made the structures and vibrations, from starts that learned potentials proposed, and r²SCAN+rVV10, optB88-vdW and RPBE are single points on those structures. optB88-vdW is close kin to rev-vdW-DF2, so their agreement shows little. RPBE has no dispersion, so it binds large fragments too weakly, to the slab and to each other. A star marks what is adsorbed. Energies are electronic, with no zero-point energy unless they say so. PET-MAD ran with D3 dispersion. The slab is Mo99, with its lowest 45 atoms held, in a cell of 1.67 nm² by 27.5 Å, with a dipole correction. Its k-mesh is 2×2 shifted for structures and 2×2 shifted for energies, which are extrapolated from a Gaussian smearing of 0.2 eV. Each energy had a search for lower electronic states. rev-vdW-DF2's also tested for a magnet, and the other methods have spin only where it found one. In a bond or a structure the slab's atoms are marked (s) and the layer's (l), and z is from the slab's highest atom under the layer alone. Atoms count as bonded within 1.22 times the sum of their covalent radii plus 0.1 Å, and hollows of different stacking aren't told apart. Wavenumbers are with the slab held still, so by the reduced mass the stretch of a bond to one of its atoms is too low, by up to about half where that atom is much the lighter. The layer is held still too, so the stretch of a heavy atom's bond to one of its light atoms can be several times too low. The layer's copies are spectators, and whatever the equation names is added to them. Every structure has that same count, which stay whole on the slab but are arranged anew, and its energy is taken against the layer alone, as its own search arranged it, which needn't be the lowest way. What is added can squeeze the spectators into the rest of a small cell, which can cost more than on a wide face at this coverage. Only a metal atom that is added, bare or in a complex, may bond to spectators, and not if one of its ligands is their like. Any other bond to one counts as another species, and so as another step. Whether such a layer would form, or last at a process's temperature, isn't tested here. Each reactant and product is at its lowest found, in a cell of its own with the whole layer. But Al(CH3)3* was sought by landing the free molecule, so a lower form may lie behind a barrier. A path may pass through such a form, and the values still count from the given one.", "the_layer_alone_in_rev-vdW-DF2": {"copies_by_their_bonds": {"C to 1 Mo; C to 2 Mo (×2); O to 2 Mo (×2)": 2, "O to 2 Mo (×2)": 1}}, "search": "The learned potential PET-MAD began 18 scans and 40 guesses with the bonds half made, tried tops in 64 further arrangements of the spectators, and refined the lowest. DFT tried 4 of its lowest paths, and a lower one may exist. Moves between sites, of the spectators too, are taken to be faster than the step.", "known_errors": ["Against 15 barriers of small molecules on Ru, Rh, Ir and NiAl, derived from measurements (three are those of functionals that match molecular beams, one of them RPBE), the mean absolute error was 0.41 eV (46% of the mean size) in rev-vdW-DF2, 0.50 (55%) in r²SCAN+rVV10, 0.35 (39%) in optB88-vdW and 0.16 (18%) in RPBE. On average rev-vdW-DF2 put the 7 from the gas 0.56 eV (77%) too low, the 5 splittings on the surface 0.29 eV (31%) too low and the 3 recombinations 0.28 eV (22%) too high. In rev-vdW-DF2, 29 differences between them of over 0.2 eV (0.87 on average) were 58% off, and 86% had the right sign. So rev-vdW-DF2 missed our pass mark (0.2 eV and 25%, with differences under 50% off and 85% right in sign). RPBE met it. Trends between faces are barely tested. No measured case had a halogen, a precursor or a large ligand, or was on Mo or a silicide.", "In all 26 whole reactions that were checked against tabulated enthalpies (of metal halides, carbonyls and RuO₄), all four methods put the way from the gaseous precursor to the film too far uphill, by a mean 1.6 to 1.9 eV a molecule (47% to 57% of the mean size). Their spread doesn't show this error, and how it's shared among the steps is unknown.", "That check is of clean faces. Among spectators only two values were checked, water's binding among O on Ru and CO's barrier to burning among O on Rh (with 0.44 of a layer, against the measured 0.5), and the mean absolute error was 0.18 eV (20% of the mean size) in rev-vdW-DF2, 0.33 (37%) in r²SCAN+rVV10, 0.18 (21%) in optB88-vdW and 0.27 (30%) in RPBE. These are too few for a pass.", "A lower arrangement may exist. A fragment that is no step's reactant has seldom had such a start.", "Of 161 random states and tops on covered faces, a search twice as long from another seed found one lower by over 0.1 eV for 29 (18%), by 1.12 eV at most, and only a higher one for 25. It found one for 1 of the 2 that had none.", "In 14 random cases with no spin in the narrower cells, VASP's r²SCAN+rVV10 gave the saddles' heights over their two ends within 0.008 eV of this program's on average (1.0% of their mean size), and 0.04 eV at worst."], "outcome": "On the lowest proposed path DFT found no saddle, and its start relaxed straight to the products. The top is no stationary point: DFT relaxed it with its reacting coordinates held where PET-MAD's path was highest, and with springs on any other bond within the adsorbate that was about to part.", "entrance": "PET-MAD pressed the molecule through the layer onto the slab and lifted it off in several ways, and DFT relaxed only the highest point of the lowest one or two, with the height of its centre held and springs that keep its bonds from stretching far, which can raise it. A point whose layer then moved by over 0.8 Å is passed over, so the easiest way in may be lower. It lay 5.8 Å from the slab, and at -0.13 eV against the free molecule in rev-vdW-DF2. So no clear barrier over the gas was seen, but the potential may hide one further in. The layer moved by up to 0.4 Å in that relaxation, so a point further in may lie higher.", "in_rev-vdW-DF2": {"apart": {"Al(CH3)3*": "Al to 3 Mo; C to 1 Mo (×2)", "CH3*": "C to 2 Mo"}, "along_the_path": {"top": {"eV_against_the_top_on_the_structures_mesh": 0.0, "parting_Al1–C2_Å": 2.43, "bonded": "Al to 4 Mo; C to 1 Mo (×2)"}, "after": {"eV_against_the_top_on_the_structures_mesh": -0.59, "parting_Al1–C2_Å": 3.81, "bonded": "Al to 5 Mo; C to 2 Mo; H to 1 Mo; C to 1 Mo"}}, "at_the_top": {"bonds_to_the_slab_Å": {"Al1–Mo(s)": [2.74, 2.76, 2.87, 3.2], "C2–Mo(s)": [2.25], "C6–Mo(s)": [2.55]}, "own_bonds_Å": {"Al1–C2": 2.43, "Al1–C6": 2.06, "Al1–C10": 2.01}, "bader_charge_e": -0.25, "bader_charges_e": {"Al1": 1.8, "C2": -0.55, "C6": -0.71, "C10": -0.68}, "work_function_eV": {"the_layer_alone": 3.55, "with_it": 3.52}, "wavenumbers_cm-1": "64i 87 99 121 139 161 179 204 213 260 281 335 361 481 504 548 559 575 612 640 676 1166 1184 1196 1309 1347 1382 1385 1389 1410 2619 2795 2868 2905 2912 2938 2980 3003 3012", "to_the_nearest_spectators_Å": ["H11–H(l) 2.15", "H11–O(l) 2.56", "H8–C(l) 2.92"], "structure_Å": "Al1 0.00 0.00 1.10; C2 -0.49 -2.23 1.92; H3 0.18 -3.03 2.31; H4 -0.43 -1.46 2.72; H5 -1.54 -2.61 2.01; C6 -1.85 0.70 1.69; H7 -2.77 1.05 1.14; H8 -1.64 1.50 2.43; H9 -2.23 -0.19 2.21; C10 1.26 0.57 2.55; H11 2.22 0.95 2.18; H12 0.78 1.39 3.12; H13 1.49 -0.24 3.26; Mo(s) 0.28 -0.33 -1.61; Mo(s) -1.75 1.28 -0.78; Mo(s) 0.47 -2.44 -0.10; Mo(s) 2.78 -1.11 -0.04; H(l) 2.63 3.04 2.50; O(l) 4.06 -0.70 1.52; C(l) -2.85 4.13 2.79"}}, "notes": ["Some of the clean face's values are from a cell of another width.", "The clean face's top is no saddle.", "Where a top lies below the reactants or the products, the barrier is only the rise to the higher of those."], "doubts": ["Some of these results are doubtful; see the notes after them."], "notes_on_the_results": {"doubts": ["In rev-vdW-DF2 2 of 5 starts of Al(CH3)3* didn't stay as they were. The lowest of those became Al(CH3)2* + CH3*, 0.81 eV below the given state, which may be short-lived.", "On PET-MAD 14 of 56 starts of Al(CH3)3* broke up, so it may split where it reaches the slab, as most of those starts put it in a ready hole in the layer. Its state is only the lowest that stayed whole.", "In rev-vdW-DF2 1 of 5 starts of Al(CH3)3* on the clean face didn't stay as they were. The lowest of those became Al(CH3)2* + CH3*, 0.77 eV below the given state, which may be short-lived."]}, "run_times": ["a search for a fragment's layers with the learned potential PET-MAD (225 atoms): 10,186 s on 16 vCPUs (AMD EPYC).", "anneals by molecular dynamics, and relaxations with a learned potential, and not DFT (141 atoms): 88 s on one shared H100.", "relaxations with a learned potential, and not DFT (141 atoms): 3 s on one shared H100.", "rev-vdW-DF2 relaxation of a slab in our DFT code, 4 runs (141 atoms): 270 to 984 s each on 16 vCPUs (AMD EPYC).", "rev-vdW-DF2 single point on a slab in our DFT code, with a search for lower electronic states, 4 runs (141 to 154 atoms): 96 to 854 s each on 16 vCPUs (AMD EPYC, Intel Xeon).", "a search for a fragment's poses with the learned potential PET-MAD (112 atoms): 1,056 s on 16 vCPUs (AMD EPYC).", "a search for a step's saddles with the learned potential PET-MAD, 2 runs (112 to 154 atoms): 1,037 to 3,224 s each on 16 vCPUs (AMD EPYC, Intel Xeon).", "a search for a fragment's poses among spectators with the learned potential PET-MAD (154 atoms): 1,478 s on 16 vCPUs (AMD EPYC).", "rev-vdW-DF2 search for a saddle and its ends in our DFT code, with the learned potential PET-MAD choosing the steps (154 atoms): 4,074 s on 16 vCPUs (AMD EPYC).", "r²SCAN+rVV10 single point on a slab in our DFT code, with a search for lower electronic states, 2 runs (141 to 154 atoms): 347 to 505 s each on 16 vCPUs (AMD EPYC, Intel Xeon).", "optB88-vdW single point on a slab in our DFT code, with a search for lower electronic states, 2 runs (141 to 154 atoms): 104 to 267 s each on 16 vCPUs (AMD EPYC).", "RPBE single point on a slab in our DFT code, with a search for lower electronic states, 2 runs (141 to 154 atoms): 74 to 172 s each on 16 vCPUs (AMD EPYC, Intel Xeon).", "rev-vdW-DF2 force constants of an adsorbate by finite differences in our DFT code, 3 runs (154 atoms): 964 to 1,671 s each on 16 vCPUs (AMD EPYC, Intel Xeon)."]}